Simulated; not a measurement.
{"fragment": "H2O", "formula": "H2O", "covered_by": "O*, 12 in the cell, or 7.6 a nm²", "face": "PtSi(011)", "about": "Part of a network of reactions for the thermal atomic layer deposition of PtSi on itself. The slab was cut from the crystal at rev-vdW-DF2's lattice (a = 5.657, b = 3.626, c = 5.967 Å), and is 8.2 Å thick, with its lowest 50% of atoms held and Si outermost. In rev-vdW-DF2 it had the lowest surface energy of 37 endings of 9 low-index faces that aren't polar, each in its smallest cell, at chemical potentials midway between those of the film's equilibria with its two neighbouring solids. In rev-vdW-DF2's tests of this slab with Cl, CO and an adatom, a finer k-mesh than the energies' moved an energy of adsorption by up to 0.02 eV (1.4%), and more held layers by 0.11 eV (9.7%), where the percentages are of those energies' mean size.", "method": "Plane-wave PAW DFT in our DFT code. rev-vdW-DF2 made the structures and vibrations, from starts that learned potentials proposed, and r²SCAN+rVV10, optB88-vdW and RPBE are single points on those structures. optB88-vdW is close kin to rev-vdW-DF2, so their agreement shows little. RPBE has no dispersion, so it binds large fragments too weakly, to the slab and to each other. A star marks what is adsorbed. Energies are electronic, with no zero-point energy unless they say so. PET-MAD ran with D3 dispersion. The slab is Pt48Si48, with its lowest 48 atoms held, in a cell of 1.58 nm² by 25 Å, with a dipole correction. Its k-mesh is 2×2 shifted for structures and 2×2 shifted for energies, which are extrapolated from a Gaussian smearing of 0.2 eV. Each energy had a search for lower electronic states. rev-vdW-DF2's also tested for a magnet, and the other methods have spin only where it found one. In a bond or a structure the slab's atoms are marked (s) and the layer's (l), and z is from the slab's highest atom under the layer alone. Atoms count as bonded within 1.22 times the sum of their covalent radii plus 0.1 Å, and hollows of different stacking aren't told apart. Wavenumbers are with the slab held still, so by the reduced mass the stretch of a bond to one of its atoms is too low, by up to about half where that atom is much the lighter. The layer is held still too, so the stretch of a heavy atom's bond to one of its light atoms can be several times too low. The layer's copies are spectators, and whatever the equation names is added to them. Every structure has that same count, which stay whole on the slab but are arranged anew, and its energy is taken against the layer alone, as its own search arranged it, which needn't be the lowest way. What is added can squeeze the spectators into the rest of a small cell, which can cost more than on a wide face at this coverage. Only a metal atom that is added, bare or in a complex, may bond to spectators, and not if one of its ligands is their like. Any other bond to one counts as another species, and so as another step. Whether such a layer would form, or last at a process's temperature, isn't tested here.", "the_layer_alone_in_rev-vdW-DF2": {"copies_by_their_bonds": {"O to 2 Si": 7, "O to 1 Pt and 1 Si": 3, "O to 1 Si": 2}, "it_rebuilds_the_face": "It moves atoms of the slab by up to about 1.6 Å."}, "known_errors": ["Against 9 binding energies of H, O and small molecules on Ru, Rh and Ir, derived from measurements, the mean absolute error was 0.33 eV (29% of the mean size) in rev-vdW-DF2, 0.49 (43%) in r²SCAN+rVV10, 0.33 (29%) in optB88-vdW and 0.29 (25%) in RPBE. In rev-vdW-DF2, all of them were too strong. RPBE's error is mostly that of NH₃ and two alkanes, which it binds too weakly or not at all. In rev-vdW-DF2, 7 differences between them of over 0.2 eV (0.61 on average) were 25% off, and 100% had the right sign. So rev-vdW-DF2 missed our pass mark (0.2 eV and 25%, with differences under 50% off and 85% right in sign). Trends between faces are barely tested. No measured case had a halogen, a precursor or a large ligand, or was on Mo or a compound.", "That check is of clean faces. Among spectators only two values were checked, water's binding among O on Ru and CO's barrier to burning among O on Rh (with 0.44 of a layer, against the measured 0.5), and the mean absolute error was 0.18 eV (20% of the mean size) in rev-vdW-DF2, 0.33 (37%) in r²SCAN+rVV10, 0.18 (21%) in optB88-vdW and 0.27 (30%) in RPBE. These are too few for a pass.", "A lower arrangement may exist. A fragment that is no step's reactant has seldom had such a start.", "Of 161 random states and tops on covered faces, a search twice as long from another seed found one lower by over 0.1 eV for 29 (18%), by 1.12 eV at most, and only a higher one for 25. It found one for 1 of the 2 that had none.", "In 14 random cases with no spin in the narrower cells, VASP's r²SCAN+rVV10 gave the saddles' heights over their two ends within 0.008 eV of this program's on average (1.0% of their mean size), and 0.04 eV at worst."], "search": "The learned potential PET-MAD relaxed 120 starts, and then 64 changes to the lowest. Some were set aside, as it bonded to a spectator (74 starts); one of the slab's atoms left its site (27 starts). Another learned potential relaxed the lowest again. DFT relaxed 5 of the proposed structures. The given state is from one that was taken from the path of a step.", "reaction": "H2O(g) → H2O*", "its_energy_eV": {"covered": {"rev-vdW-DF2": -0.97, "r²SCAN+rVV10": -1.02, "optB88-vdW": -0.98, "RPBE": -0.38, "range": "0.64 eV, 76% of their mean size (0.05 eV without RPBE)", "signs": "agree"}, "clean": {"rev-vdW-DF2": -0.53, "r²SCAN+rVV10": -0.71, "optB88-vdW": -0.5, "RPBE": -0.16}}, "rise_from_the_clean_face_eV": {"rev-vdW-DF2": -0.43, "r²SCAN+rVV10": -0.31, "optB88-vdW": -0.48, "RPBE": -0.22, "range": "0.26 eV, 72% of their mean size (0.17 eV without RPBE)", "signs": "agree"}, "in_rev-vdW-DF2": {"bonded": "O to 1 Si", "bonded_on_the_clean_face": "O to 1 Si", "bonds_to_the_slab_Å": {"O1–Si(s)": [1.88]}, "own_bonds_Å": {"O1–H2": 0.98, "O1–H3": 1.04}, "bader_charge_e": -0.03, "bader_charges_e": {"O1": -1.27, "H2": 0.6, "H3": 0.64}, "work_function_eV": {"the_layer_alone": 5.8, "with_it": 5.56}, "to_the_nearest_spectators_Å": ["H3–O(l) 1.60", "O1–O(l) 2.60", "H3–O(l) 3.67"], "structure_Å": "O1 0.00 0.00 0.89; H2 -0.44 -0.87 0.81; H3 -0.73 0.73 0.81; Si(s) 1.26 0.15 -0.49; O(l) -1.65 1.93 0.30; O(l) 2.46 0.77 0.55; O(l) -4.36 1.03 0.36"}, "notes_on_the_results": {"doubts": ["H2O*, with the layer, moves an atom of the slab by about 2.16 Å, so it doesn't simply lie on the face as that was cut."]}, "run_times": ["a search for a fragment's layers with the learned potential PET-MAD (116 atoms): 3,905 s on 16 vCPUs (AMD EPYC).", "anneals by molecular dynamics, and relaxations with a learned potential, and not DFT (108 atoms): 130 s on one shared H100.", "relaxations with a learned potential, and not DFT, 2 runs (108 to 111 atoms): 1 to 6 s each on one shared H100.", "rev-vdW-DF2 relaxation of a slab in our DFT code, 9 runs (108 to 111 atoms): 119 to 365 s each on 16 vCPUs (AMD EPYC, Intel Xeon).", "rev-vdW-DF2 single point on a slab in our DFT code, with a search for lower electronic states, 6 runs (108 to 111 atoms): 105 to 446 s each on 16 vCPUs (AMD EPYC, Intel Xeon).", "a search for a fragment's poses with the learned potential PET-MAD (99 atoms): 636 s on 16 vCPUs (Intel Xeon).", "a search for a fragment's poses among spectators with the learned potential PET-MAD (111 atoms): 1,688 s on 16 vCPUs (Intel Xeon).", "r²SCAN+rVV10 single point on a slab in our DFT code, with a search for lower electronic states, 3 runs (108 to 111 atoms): 169 to 356 s each on 16 vCPUs (AMD EPYC, Intel Xeon).", "optB88-vdW single point on a slab in our DFT code, with a search for lower electronic states, 3 runs (108 to 111 atoms): 68 to 127 s each on 16 vCPUs (Intel Xeon).", "RPBE single point on a slab in our DFT code, with a search for lower electronic states, 3 runs (108 to 111 atoms): 29 to 72 s each on 16 vCPUs (AMD EPYC, Intel Xeon).", "rev-vdW-DF2 force constants of an adsorbate by finite differences in our DFT code (111 atoms): 434 s on 16 vCPUs (AMD EPYC)."]}